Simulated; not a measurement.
{"formula": "SbF3", "space_group": "P4/nmm", "property": "refractive index and optical absorption", "method": {"name": "r²SCAN with spin–orbit coupling, by independent particles, with the shift that would give HSE06's gap without the coupling, and without excitons, local fields or phonons", "program": "dft", "known_error": "In our tests it missed 15 measured gaps of compounds of Tl, Pb or Bi by 0.4 eV on average, mostly too low, and eight refractive indices were 4% too high."}, "notes": ["Each transition is smeared by 0.1 eV, which limits how well an onset is placed.", "Local fields would lower the index and the absorption most for light polarised perpendicular to its layers. In our tests on four layered semiconductors, that index less the one within the layers was 0.2 to 0.6 too high, so a large birefringence may be half the real one, and a small one many times too small or of the wrong sign.", "The onsets rest on HSE06's gap, which is too narrow in such halides, and leave out excitons, which lower a real edge and so take back part of that error. In our tests on five, that gap lay from 1.5 eV under the measured edge of absorption to 0.3 above it.", "The remaining notes are on the crystal's structure and ground state.", "The gap of a halide in r²SCAN+rVV10 is typically 25 to 35% too narrow, by our tests.", "With spin–orbit coupling a gap in r²SCAN+rVV10 is usually too narrow, so it needn't be nearer the real one than the gap without."], "structure": {"origin_choice": 2, "cell": {"a": 5.998, "c": 4.981}, "sites": [["Sb", "2c", 0.25, 0.25, 0.0684], ["F", "2c", 0.25, 0.25, 0.6859], ["F", "4d", 0, 0, 0]], "relaxed_in": "r²SCAN+rVV10", "starting_structure": "a calculated one from the Open Quantum Materials Database"}, "values": {"refractive_index_at_long_wavelengths": 1.58, "electronic_permittivity": 2.5, "refractive_index_at_589_nm": 1.62, "refractive_index_at_589_nm_by_polarisation": {"across c": 1.67, "along c": 1.51}, "birefringence_at_long_wavelengths": 0.139, "birefringence_at_589_nm": 0.164, "abbe_number": 21, "onset_of_direct_absorption_at_1_per_μm_eV": 4.23, "onset_above_band_gap_eV": 0.0, "onset_of_direct_absorption_at_10_per_μm_eV": 4.67, "direct_absorption_at_589_nm_per_μm": 0, "efficiency_of_an_ideal_solar_cell_0.5_μm_thick_by_direct_absorption_percent": 0.0}, "measured": ["Measured on SbF3 (Ama2): refractive index 1.667 (at 589 nm, greatest principal value).", "Measured on SbF3 (Ama2): refractive index 1.587 (powder, at 589 nm, least principal value, grain immersion in white light).", "Measured on SbF3 (Ama2): refractive index 1.629 (powder, at 589 nm, greatest principal value, grain immersion in white light).", "Measured on SbF3 (Ama2): refractive index 1.574 (at 589 nm, least principal value)."], "ground_state": {"method": "r²SCAN+rVV10", "program": "dft", "energy_above_hull_meV_per_atom": 94, "magnetic_order": "none"}, "notes_on_the_results": {"notes": ["Every transition is moved up by 0.63 eV, which without the coupling would make the least direct gap 4.60 eV, as in HSE06. The coupling narrows r²SCAN's least direct gap by 0.38 eV, to 3.59 eV, which the shift makes 4.23 eV. It narrows r²SCAN's band gap by 0.38 eV, and the same change turns the 4.60 eV in HSE06 into 4.23 eV.", "Some polarisation reaches 1 per μm at 4.23 eV, and at 5.26 eV all of them do, a spread of 1.03 eV. By axis, it is first reached at 4.23 eV across c and 5.26 eV along c.", "Up to 11 eV, the mean ε₂, smoothed, has peaks of 3.4 at 6.3 eV and 1.6 at 9.3 eV.", "Without the coupling, by the same functional and shift, absorption would reach 1 per μm at 4.60 eV, which is at its band gap of 4.60 eV; the spread between polarisations would be 0.84 eV; the index at 589 nm would be 1.61; the Abbe number would be 21.6; a film's efficiency would be 0.0%.", "The remaining notes are on the crystal's structure and ground state.", "The crystal lies 94 meV per atom above another structure of this formula, a measured one (COD 1527327) in space group Ama2."]}, "run_times": {"this_property": ["r²SCAN single point, 2 runs (8 atoms): 6 s (48 k-points) and 7 s (200 k-points) on 4 vCPUs (AMD EPYC).", "r²SCAN single point with band energies, 2 runs (8 atoms, 48 k-points): 5 s (bands at 3 k-points) and 9 s (bands at 60 k-points) on 4 vCPUs (AMD EPYC).", "HSE06 single point with band energies (8 atoms, 36 k-points, bands at 3 k-points): 11 s on 16 vCPUs (AMD EPYC).", "r²SCAN+SOC single point with band energies (8 atoms, 48 k-points, with a search for the band edges over many further k-points): 6 s on 16 vCPUs (AMD EPYC).", "r²SCAN+SOC single point with independent-particle optics (8 atoms, 108 k-points, 13,500-point k-mesh for the optics, 70 empty bands): 14 min on 32 vCPUs (AMD EPYC).", "r²SCAN single point with independent-particle optics (8 atoms, 108 k-points, 13,500-point k-mesh for the optics, 35 empty bands): 1.9 min on 16 vCPUs (AMD EPYC).", "r²SCAN single point with independent-particle optics (8 atoms, 96 k-points, 35 empty bands): 55 s on 4 vCPUs (AMD EPYC).", "Together these used 8.2 vCPU-hours."]}}